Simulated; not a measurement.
{"formula": "Hg2BeTe3", "space_group": "Cmc2_1", "property": "point defect", "of": {"defect": "Li on Hg's site"}, "method": {"name": "HSE06 supercell at one k-point, with the atoms held where r²SCAN+rVV10 left them after a search in PBEsol, and corrected for its size", "program": "VASP 6.6.1, with our DFT code for the band gap and the permittivities, and pydefect 0.10.1 for the correction", "known_error": "Only two deep acceptors' levels were checked, which were 0.06 and 0.13 eV deeper than measured."}, "notes": ["Charges from +1 to −1 were calculated, in a supercell of 48 atoms whose images lie 10.5 Å apart. There, at one mean-value k-point, away from Γ, VASP relaxed seven defect structures with PBEsol, and then, with r²SCAN+rVV10, the best at each charge that the defect held. A relaxation stops, often at its first step in the second functional, once it is predicted to gain under 4 meV more in the first or 8 meV in the second, and that gain is counted. One that runs out of steps may have up to 50 meV left. The size correction (after Kumagai and Oba) uses a static permittivity of 15.8 to 15.9 by axis.", "Only the nearest neighbours are listed, so longer bonds may be left out.", "A shallow level's depth isn't the hybrid's own, since the model takes its mass and permittivity from the study in r²SCAN.", "The remaining notes are on the crystal's structure and ground state.", "Without spin–orbit coupling, a narrow gap in r²SCAN+rVV10 of a compound of Sb, Te, Hg or Tl can be too wide as well as too narrow.", "With spin–orbit coupling a gap in r²SCAN+rVV10 is usually too narrow, so it needn't be nearer the real one than the gap without."], "caution": "Some of these results are doubtful; see the notes after them.", "structure": {"cell": {"a": 13.102, "b": 7.596, "c": 7.195}, "sites": [["Hg", "8b", 0.1584, 0.1696, 0], ["Be", "4a", 0, 0.3459, 0.494], ["Te", "4a", 0, 0.3686, 0.8377], ["Te", "8b", 0.1506, 0.1866, 0.391]], "relaxed_in": "r²SCAN+rVV10", "starting_structure": "a calculated one from the Open Quantum Materials Database"}, "values": {"host_band_gap_eV": 1.22, "stable_charges": [0, -1], "transition_levels": [{"charges": "0/-1", "above_valence_band_eV": 0.02, "below_conduction_band_eV": 1.2, "kind": "shallow acceptor"}]}, "ground_state": {"method": "r²SCAN+rVV10", "program": "our DFT code", "energy_above_hull_meV_per_atom": 13, "magnetic_order": "none"}, "notes_on_the_results": {"notes": ["VASP then ran HSE06 on two of the defect's structures and on the perfect cell, with the atoms held. Those are the states that were stable in r²SCAN or might become so, and the hybrid hasn't tested any other charge. The valence-band top is the perfect cell's highest level, moved by r²SCAN's step from its k-point to the true top, and the gap of 1.2 eV is HSE06's by our DFT code. These values leave out spin–orbit coupling, which narrows the ground state's gap by 0.25 eV.", "As the Fermi level rises through the gap, the defect's charge goes from 0 to −1. (0/−1) is shallow: no deeper state of its hole was found, and a hydrogen-like model with a calculated band mass of 0.37 free-electron masses binds it by roughly 0.02 eV. No positive state was found to be stable in the gap.", "Counting from the valence-band top, the study from r²SCAN+rVV10's energies, in the same gap, has (0/−1) shallow, about 0.02 eV from the valence-band top by a hydrogen-like model.", "At a charge of −1, it has 4 Te at 2.73 Å, where Hg had 4 Te at 2.82 Å.", "In HSE06 some of the charge is in a band at a charge of 0, so that state is left out.", "These further numbers aren't settled. A state at a charge of 0 isn't counted, since some of the charge is in a band. If it is counted, then by HSE06's own states, at 0 and −1, (0/−1) lies 0.09 eV inside the valence band. The energy of so spread a hole depends on the cell. At its one k-point, the perfect crystal's highest filled level lies 0.29 eV below the valence-band top, and the hole gains up to 0.09 eV by exchange with itself."]}, "run_times": {"this_property": ["Our DFT code, r²SCAN single point, 2 runs (12 atoms): 13 s (36 k-points) and 36 s (120 k-points) on 4 vCPUs (AMD EPYC).", "Our DFT code, r²SCAN single point with band energies (12 atoms, 72 k-points, bands at 76 k-points): 22 s on 16 vCPUs (Intel Xeon).", "Our DFT code, r²SCAN single point with band energies, 2 runs (12 atoms, bands at 4 k-points): 16 s (64 k-points) and 22 s (72 k-points) on 4 vCPUs.", "Our DFT code, HSE06 single point with band energies (12 atoms, 48 k-points, bands at 1 k-point): 4.3 min on 16 vCPUs (AMD EPYC).", "Our DFT code, r²SCAN DFPT Γ-point phonons, permittivity and Born charges with their ground state (12 atoms, 72 k-points, further k-points of its own for the field's response): 1.9 min on 16 vCPUs (AMD EPYC).", "pydefect, finite-size charge corrections, 7 runs: 2 to 3 s each on 4 vCPUs (AMD EPYC), summing to 19 s.", "Its runs, timed or not, include those on the perfect crystal, and the semilocal search for the defect's structures."]}}